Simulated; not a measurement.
{"formula": "Co2InSnO6", "space_group": "R3", "property": "Mössbauer parameters", "of": {"nucleus": "119Sn"}, "method": {"name": "r²SCAN", "program": "dft", "known_error": "In our tests its isomer shifts missed 27 measured ones by 0.12 mm/s on average, and its splittings were typically a quarter off, and too large for tin(II)."}, "notes": ["The parameters are for atoms at rest. Velocities are for the γ ray of 23.87 keV. They are calculated without the U, on the structure and in the magnetic order that r²SCAN+U gave. The splitting has the sign of eQVzz, for the excited level's tabulated quadrupole moment Q of −132 mb (Stone, IAEA, INDC(NDS)-0833, 2021).", "The hyperfine field rests on the calculated magnetic order, leaves out its orbital and dipolar parts, and isn't given as a value. At Sb in Pd₂MnSb it was 15% too large (Phys. Rev. C 13, OSTI 7362589).", "The isomer shift is against CaSnO₃ or SnO₂, from the density at the nucleus by a straight line that is fitted to the measured shifts of 27 sites. How well it ranks similar crystals hasn't been tested.", "Spin–orbit coupling is left out, which can move the gradients at and beside In and Sn. In our tests it moved some heavy elements' by next to nothing, and Bi's in Bi₂Se₃ by over half.", "The gradients are those of the magnetic state, whose order, uneven filling of the orbitals or slight distortion can give a site a gradient or an asymmetry that the structure's symmetry forbids.", "The remaining notes are on the crystal's structure and ground state.", "In our tests on oxides, the gap in r²SCAN with a U missed measured ones by 0.5 eV on average, and was about as often too wide as too narrow.", "r²SCAN+U can choose the wrong magnetic order, or give one to a crystal that really has none."], "caution": "The crystal's structure or ground state is in some doubt; see the notes after the results.", "structure": {"cell": {"a": 5.193, "c": 14.027}, "sites": [["Co", "3a", 0, 0, 0], ["Co", "3a", 0, 0, 0.4822], ["In", "3a", 0, 0, 0.2063], ["Sn", "3a", 0, 0, 0.6926], ["O", "9b", 0.0038, 0.2955, 0.0868], ["O", "9b", 0.0077, 0.6273, 0.2619]], "relaxed_in": "r²SCAN+U (U = 2.3 eV on Co)", "starting_structure": "a calculated one from the Alexandria database"}, "values": {"sites": {"Sn": {"isomer_shift_mm_per_s": 0.3, "quadrupole_splitting_mm_per_s": -0.41, "Vzz_1e21_V_per_m2": 4.96, "asymmetry": 0, "Vzz_axis": "along c", "contact_hyperfine_field_T": null}}}, "ground_state": {"method": "r²SCAN+U", "program": "dft", "energy_above_hull_meV_per_atom": 62, "magnetic_order": "ferromagnetic"}, "notes_on_the_results": {"notes": ["At Sn the calculation gives a contact hyperfine field of +4.6 T, counted as positive along the crystal's net spin moment.", "By Löwdin's projections, Sn's valence shell holds 0.86 s and 1.48 p electrons, of which the p orbital along the axis of Vzz holds 0.48 electrons, and the two across it 0.50 each on average. These counts move charge from anions to cations, so they compare only between sites with like neighbours, and to about 0.03 electron. In our tests an imbalance of under 0.2 electron followed the gradient poorly. In a few test crystals an s electron was worth about +3.6 mm/s of shift, and a p electron −0.4.", "The remaining notes are on the crystal's structure and ground state.", "The electrons with a U may settle in several states, and this is the lowest that a search found in this cell."]}, "run_times": {"this_property": ["r²SCAN single point, 3 runs (10 atoms, spin-polarised): from 35 s (98 k-points) to 73 s (7×7×7 k-mesh) on 4 vCPUs (Intel Xeon), summing to 3.0 min.", "r²SCAN single point with electric field gradients (10 atoms, 7×7×7 k-mesh, spin-polarised): 71 s on 4 vCPUs (Intel Xeon).", "Together these used 17 vCPU-minutes."]}}